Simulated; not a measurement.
{"formula": "Rb2Ag2HgCl6", "space_group": "R-3m", "property": "orbital make-up of the electronic states", "method": {"name": "r²SCAN+rVV10, with Löwdin's projections of the states", "program": "our DFT code", "known_error": "In our tests on 61 crystals, our DFT code and VASP agreed within 0.05 eV on a centre and 1 point on a share nine times in ten, but another choice of orbitals often changes a share by 10 to 60% of itself, and typically moves a centre by 0.1 eV, or by 0.3 for an early metal's d and 0.7 for a metal's p."}, "notes": ["Our DFT code projects the states on free atoms' orbitals, made orthogonal by Löwdin's method, and our own script averages over energy, so counts and shares are approximate.", "A shell's centre is the mean energy of the middle 80% of its filled states, over all its element's atoms, and its marks are the means around their 10% and 90% points. Its count includes its share of the bonds, so a formally empty shell has one too.", "Energies are from the valence-band top, and states are counted down to −12 eV, or −17 for Rb 4p, Hg 5d and Cl 3p. A shell may have gaps between its marks, so its centre is a mean and needn't be a level. Weight in a distant band can pull a mark far out, and the centre too.", "The shares of the highest filled and the lowest empty state are means over any states that are degenerate with them. Those within 0.3 eV can differ, since a flatter band nearby can outweigh that state.", "These states are calculated without spin–orbit coupling, which would split Hg 5d and Rb 4p.", "The remaining notes are on the crystal's structure and ground state.", "r²SCAN+rVV10 puts Cu's and Ag's filled d levels too high, so such a compound's gap is typically 1 to 2 eV too narrow, and can close."], "caution": "Some of these results are doubtful; see the notes after them.", "values": {"filled_shells": {"Rb 4p": {"electrons_per_atom": 6.0, "centre_eV": -9.91, "lower_mark_eV": -10.0, "upper_mark_eV": -9.9}, "Ag 4d": {"electrons_per_atom": 9.8, "centre_eV": -2.33, "lower_mark_eV": -3.6, "upper_mark_eV": -0.6}, "Hg 5d": {"electrons_per_atom": 10.0, "centre_eV": -5.65, "lower_mark_eV": -6.1, "upper_mark_eV": -3.5}, "Cl 3p": {"electrons_per_atom": 5.7, "centre_eV": -2.17, "lower_mark_eV": -4.4, "upper_mark_eV": -0.6}}, "shares_within_0.3_eV_of_the_valence_band_top_percent": {"Cl 3p": 61, "Ag 4d": 32, "Hg 5d": 5, "the rest": 2}, "shares_within_0.3_eV_of_the_conduction_band_bottom_percent": {"Cl 3p": 14, "Ag 4d": 2, "the rest": 84}, "shares_of_the_highest_filled_state_percent": {"Cl 3p": 62, "Ag 4d": 32, "Hg 5d": 6, "the rest": 1}, "shares_of_the_lowest_empty_state_percent": {"Cl 3p": 10, "Ag 4d": 2, "the rest": 88}}, "structure": {"cell": {"a": 7.779, "c": 18.977}, "sites": [["Rb", "6c", 0, 0, 0.2284], ["Ag", "6c", 0, 0, 0.4252], ["Hg", "3a", 0, 0, 0], ["Cl", "18h", 0.1518, 0.8482, 0.0889]], "relaxed_in": "r²SCAN+rVV10", "starting_structure": "a calculated one from the Alexandria database"}, "ground_state": {"method": "r²SCAN+rVV10", "program": "our DFT code", "energy_above_hull_meV_per_atom": 105, "magnetic_order": "none"}, "notes_on_the_results": {"notes": ["The highest energy at which Rb 4p holds most of the states is −9.87 eV, and the next band begins 3.70 eV above that.", "The rest of the states lies in shells that aren't named, such as most elements' outer s, or in no orbital, as between the atoms. At the conduction-band bottom it is so large that the named shells are a poor description. Most metals' empty p shells aren't projected on, so their neighbours' counts and shares take in part of that weight."]}, "run_times": {"this_property": ["Our DFT code, r²SCAN+rVV10 single point with density of states (11 atoms, 4×4×4 k-mesh, 9×9×9 k-mesh for the density of states): 25 s on 16 vCPUs (Intel Xeon)."]}}